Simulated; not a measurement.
{"property": "capture of carriers at a defect's level", "host": "4H-SiC", "formula": "SiC", "space_group": "P6_3mc", "defect": "As on a site of Si next to an interstitial C", "symbol": "As_Si–C_i", "level": "(+1/0)", "lies_on": "the quasi-cubic site of Si", "method": "Every value is calculated by DFT, and not measured, in our plane-wave PAW DFT code. Each is under its method's name: the screened hybrid HSE06; DD-r²SCAN, which is r²SCAN with a share of 1/ε∞ = 0.151 of unscreened exact exchange; the middle-range hybrid HISS; or plain r²SCAN, whose gap is too narrow. The cell has 160 sites, on r²SCAN's lattice, with a shifted 2×2×2 k-mesh and smooth cutoffs centred on 390 eV (HSE06, DD-r²SCAN, HISS and r²SCAN). Each charge's start came from a search of many sites, shapes and spins in r²SCAN and HSE06, on an earlier build. HSE06 relaxed those starts. To find two states that a downhill path joins, one charge's structure is then given the other charge and relaxed. Each method relaxed both states at those spins, and followed each along the line through the minima, with closed shells kept unpolarised. Lower electronic states were searched for at both minima's structures, and not at the other points. The points take a looser SCF tolerance than the default, which moved a test's energy by under 0.2 meV. Where the carrier leaves its orbital on the defect, the difference of the two curves is extended as a straight line. Levels have Kumagai and Oba's correction (Phys. Rev. B 89, 195205), and count from that method's own band edges. The ions beyond the cell are added, as a second vibration that a point charge displaces, to the relaxation energies, Huang–Rhys factors, light, barriers and cross-sections. Cross-sections follow Alkauskas, Yan and Van de Walle (Phys. Rev. B 90, 075202), on each method's anharmonic curves. All take HSE06's electron–phonon coupling with the bands within 26 meV of the edge, uncorrected for the cell's charge, and a point charge's Sommerfeld factor at HSE06's harmonic mean mass. That analysis is by our own code. There is no spin–orbit coupling, dispersion term, vibrational entropy or narrowing of the gap by vibrations.", "lab_check": {"result": "This kind missed most of the marks that were set before it was compared with measurements. Only its levels passed. The figures are HSE06's, mostly for Si, Ge and GaN, and no gate oxide or silicon nitride was checked.", "levels": "Passed in HSE06 and DD-r²SCAN, and missed in the other two. 55 of 57 were found, and missed by 0.13 eV on average (10% of the gap), and by up to 0.67. DD-r²SCAN's missed by 0.13, HISS's by 0.18 and r²SCAN's by 0.28. Differences within a host missed by 0.14 eV, which is 90% of their mean size, though those over 0.2 eV had the right sign in 93% of pairs. The only three in oxides (Ga₂O₃ and ZnO) were all about 0.4 eV too shallow (34 to 71% of their depth). HSE06's gaps of GaN and AlN are 8% too narrow, and the other hybrids' 5 to 16% too wide. Oxides' gaps may be further off.", "relaxation_energies": "Missed. 20 were too large by 0.17 eV on average (53% of the measured mean), as an offset and not a factor, and the other hybrids' were larger still. In GaN about 0.07 eV of that comes from how the measured ones are defined. Changes within a host were good to 28%, and those over 0.1 eV had the right sign in 96% of pairs. Ten phonon energies were 37% too low, largely as they leave out the ions beyond the cell.", "light": "Missed. All 16 energies were too low, by 0.45 eV on average (17%; DD-r²SCAN's missed by 12% and HISS's by 11%) and by up to 1.3 in ZnO, though changes over 0.2 eV within a host all had the right sign. Ten widths in GaN were within 11% on average, but their order was unreliable.", "cross_sections": "Missed badly. 30 of 44 got a value. The 16 that release under three times their relaxation energy were off by a median factor of 10, and by up to 10⁵. The other 14 were off by a median factor of about 6,000, and by up to 10¹⁰ or more, nearly all too low, as were all 7 at attractive centres.", "barriers": "Missed. The cross-sections' own had a value for only 11, which missed by 0.02 eV on average, or as much as their size. Of the 16 classical barriers on the curves, 8 were under 0.1 eV, and the rest were 0.12 to 2.3 eV. So a high barrier or a small cross-section here doesn't show that the real capture is slow."}, "known_error": "A random sample, of 69 levels of 25 defects, was repeated in HSE06 in a cell about twice as large, at one k-point. In gaps over 2 eV the levels moved by 0.3% of the gap on average, the relaxation energies by 1.5% of their mean and the barriers by 5% of theirs. In narrower gaps those were 1.3%, 7% and 27%, the last mostly in a few cases. Cross-sections typically moved under twofold, but at worst by over 10⁵ (in Ge). By the later, fuller set of those repeats, about one in nine distances between the minima, and one in seven Huang–Rhys factors, moved by 10% or more. Searching 26 crossings in all coordinates changed their barriers by about 20% of their mean, and lowered 5 by over 0.1 eV. In a small cell, VASP's HSE06 repeated 172 sums of the two relaxation energies to 0.3% of their mean in the wider gaps, and to 0.5% in the narrower. In one more it ended in another electronic state, and was 55% higher. A barrier that rests on an extended curve is rough. Searching 61 defects again, with three times the random moves, found a lower state at 7 of their 183 stable charges (4%).", "definitions": "Q is the mass-weighted distance along the straight line from the higher charge's minimum (x = 0) to the lower's (x = 1). A charge's relaxation energy is its energy at the other's structure above its own minimum. Its phonon energy is from the cell's curvature along Q about that minimum, and its Huang–Rhys factor counts the phonons in its relaxation. A barrier on the curves is the least classical energy at which the two states meet, with the carrier at its band's edge. Tunnelling or a crossing off the line can make a real activation energy far lower, and a repulsive centre's field adds to it. Marcus's is (released − λ)²/4λ, for the mean relaxation energy λ, where the two are within twofold. A capture is inverted if it releases more than the final charge's relaxation energy. Light's energies are vertical ones, between the level and that band's edge. They're given where they lie in the gap and both charges keep the carrier on the defect, and don't show that it glows. A width is at half height, for a Gaussian. It takes one vibration along the line for all those in the cell, and so is narrower than they would give wherever soft and stiff ones both take part. A cross-section is for direct capture by many phonons alone, into one final structure, and is the coefficient over √(3kT/m), with the density-of-states mass. It leaves out capture through excited or hydrogen-like states, other vibrations, Auger capture and light, so a real one can be far larger. The carrier is taken to be in its band, though many oxides trap holes by themselves. A host's atom between the sites, with an empty site beside it, has sometimes just swung aside by about 1 Å, with its bonds whole. A small v is a vacancy.", "notes_with_values_in_HSE06_unless_they_name_another_method": ["Some of these results are doubtful; see the notes after them."], "band_gap_eV": {"HSE06": 3.14, "DD-r²SCAN": 3.5, "HISS": 3.68, "r²SCAN": 2.61}, "level_above_valence_band_eV": {"HSE06": 1.94, "DD-r²SCAN": 2.22, "HISS": 2.43, "r²SCAN": 1.63}, "distance_between_the_minima_u½Å": {"HSE06": 3.89, "DD-r²SCAN": 3.9, "HISS": 3.89, "r²SCAN": 3.9}, "longest_move_of_an_atom_Å": {"HSE06": 0.6, "DD-r²SCAN": 0.59, "HISS": 0.59, "r²SCAN": 0.6}, "part_of_each_relaxation_energy_from_ions_beyond_the_cell_eV": 0.09, "states": [{"charge": 1, "net_spin_μB": 2, "structure_in_HSE06": "One As lies on a 4-fold site of Si, with 4 C at 1.82 to 1.93 Å. One C lies 0.73 Å from a 4-fold site of C, with 1 C at 1.35 Å and 2 Si at 1.78 to 1.79 Å. Those two atoms are 2.66 Å apart. Of the host's other atoms, these have drawn apart: Si–C from 1.88 to 2.56 Å and C–Si from 1.88 to 2.60 Å.", "relaxation_energy_eV": {"HSE06": 1.15, "DD-r²SCAN": 1.28, "HISS": 1.39, "r²SCAN": 1.16}, "phonon_energy_meV": {"HSE06": 52, "DD-r²SCAN": 54, "HISS": 55, "r²SCAN": 53}, "Huang_Rhys_factor": {"HSE06": 21.0, "DD-r²SCAN": 23.0, "HISS": 25.0, "r²SCAN": 21.0}}, {"charge": 0, "net_spin_μB": 1, "structure_in_HSE06": "One As lies on a 4-fold site of Si, with 4 C at 1.80 to 1.92 Å. One C lies 0.77 Å from a 4-fold site of C, with 1 C at 1.40 Å, 1 As at 1.80 Å and 2 Si at 1.90 to 1.96 Å. Those two atoms are 1.80 Å apart.", "relaxation_energy_eV": {"HSE06": 0.56, "DD-r²SCAN": 0.51, "HISS": 0.49, "r²SCAN": 0.49}, "phonon_energy_meV": {"HSE06": 59, "DD-r²SCAN": 59, "HISS": 61, "r²SCAN": 58}, "Huang_Rhys_factor": {"HSE06": 8.7, "DD-r²SCAN": 7.8, "HISS": 7.3, "r²SCAN": 7.6}}], "electron_capture": {"reaction": "As_Si–C_i(+1) + e⁻ → As_Si–C_i(0)", "centre": "attractive", "energy_released_eV": {"HSE06": 1.2, "DD-r²SCAN": 1.28, "HISS": 1.25, "r²SCAN": 0.98}, "barrier_rests_on_an_extended_curve_in": "r²SCAN", "barrier_on_the_curves_eV": {"HSE06": "not found, as the level stops moving", "DD-r²SCAN": "not found, as the level stops moving", "HISS": "not found, as the level stops moving", "r²SCAN": "0.0 to 0.2, by where the extension begins"}, "emitted_light_eV": {"HSE06": 0.64, "DD-r²SCAN": 0.78, "HISS": 0.76, "r²SCAN": 0.49}, "absorbed_light_that_frees_the_carrier_eV": {"HSE06": 2.35, "DD-r²SCAN": 2.56, "HISS": 2.64, "r²SCAN": 2.14}, "no_cross_section": "The curves give none."}, "hole_capture": {"reaction": "As_Si–C_i(0) + h⁺ → As_Si–C_i(+1)", "centre": "neutral", "energy_released_eV": {"HSE06": 1.94, "DD-r²SCAN": 2.22, "HISS": 2.43, "r²SCAN": 1.63}, "emitted_light_eV": {"HSE06": 0.79, "DD-r²SCAN": 0.94, "HISS": 1.04, "r²SCAN": 0.47}, "its_width_at_0_K_eV": {"HSE06": 0.35, "DD-r²SCAN": 0.35, "HISS": 0.38, "r²SCAN": 0.33}, "absorbed_light_that_frees_the_carrier_eV": {"HSE06": 2.5, "DD-r²SCAN": 2.72, "HISS": 2.92, "r²SCAN": 2.12}, "doubts_on_the_cross_section": "The coupling along the line is very weak, as it is where symmetry forbids it, so other vibrations, or a band just past the edge, may carry the capture. In r²SCAN the curves cross close to the minimum at which the coupling was taken, where a coupling that is linear in the move vanishes, so the cross-section may be off tenfold or more, mostly by being too small.", "direct_multiphonon_cross_section_at_300_K_cm²": {"HSE06": 3.4e-21, "DD-r²SCAN": 3.4e-22, "HISS": 1.3e-22, "r²SCAN": 1.4e-19}, "its_range_among_the_hybrids_in_decades": 1.4, "in_HSE06": {"coupling_eV_per_u½Å": 0.003, "coupling_taken_at": "As_Si–C_i(0)", "Sommerfeld_factor_at_300_K": 1.0, "coefficient_at_300_K_cm³_per_s": 3.1e-14, "cross_section_cm²": {"150 K": 3.4e-21, "450 K": 4.9e-21}, "its_activation_energy_near_300_K_eV": 0.01}}, "agreement_between_methods": {"the_level_lies": {"in the gap's upper half": "HSE06, DD-r²SCAN, HISS and r²SCAN"}, "the_electron's_capture_is": {"inverted": "HSE06, DD-r²SCAN, HISS and r²SCAN"}, "the_hole's_capture_is": {"inverted": "HSE06, DD-r²SCAN, HISS and r²SCAN"}, "range_of_λ_among_the_hybrids_as_percent_of_its_mean": 10}, "atoms_in_HSE06": {"orbital_that_takes_the_carrier": "By Löwdin's projections at x = 0.4 and one k-point, which can make like atoms differ, it has 36% on C1 (mostly p), 19% on C2 (mostly p) and 7% on As1 (mostly p), and 5% on the half of the atoms that is furthest from the defect.", "bonds_and_near_distances_that_change_most_Å_from_+1_to_0": ["Si3–C1 2.605 → 1.910", "C2–Si1 2.597 → 1.963", "Si1–C1 1.784 → 1.943", "Si3–C2 1.787 → 1.899", "Si3–C6 1.853 → 1.936", "C2–C1 1.352 → 1.404"], "columns": "atom | place at x = 0, in Å from the defect's middle | move to x = 1, in Å | moments at x = 0 and 1, in μB | Bader charges likewise", "nearest_atoms": ["As1 | -1.15 0.65 0.12 | 0.04 0.05 0.08 | 0.11 0.05 | 1.53 1.47", "C1 | 1.15 -0.65 -0.12 | -0.04 -0.19 -0.51 | 0.57 0.23 | -1.45 -1.75", "C2 | 0.17 -0.12 -0.87 | 0.26 0.49 0.21 | 0.51 0.23 | -1.18 -1.37", "Si1 | 2.40 0.56 0.27 | -0.17 0.01 -0.17 | 0.10 0.09 | 2.90 2.89", "Si2 | 0.71 -2.34 0.27 | -0.03 0.00 -0.08 | 0.10 0.04 | 2.90 2.88", "C3 | -1.00 2.42 -0.52 | -0.03 0.05 0.03 | 0.04 0.01 | -2.36 -2.38", "C4 | -2.62 -0.35 -0.52 | 0.07 -0.01 0.02 | 0.03 0.02 | -2.36 -2.37", "C5 | -0.93 0.53 2.03 | -0.05 0.02 0.07 | 0.00 0.01 | -2.33 -2.38", "Si3 | 0.51 -0.29 -2.62 | 0.17 -0.03 0.20 | 0.10 0.04 | 2.90 2.90", "C6 | -1.03 0.59 -3.14 | 0.08 -0.07 0.10 | 0.03 0.02 | -2.87 -2.83", "C7 | 0.60 -2.12 -3.04 | -0.01 -0.02 0.00 | 0.02 0.02 | -2.85 -2.83"]}, "curves_in_HSE06": {"columns": "x | Q in u½Å | the cell's energy in eV above its own minimum, of As_Si–C_i(+1) | of As_Si–C_i(0). Brackets mark a point that the curve leaves out, as one charge's electrons are changing their state there or before it, and a dash one that wasn't obtained.", "points": ["-0.64 | -2.50 | 2.565 | (2.665)", "-0.47 | -1.83 | 1.389 | (1.601)", "-0.31 | -1.22 | 0.608 | (0.921)", "-0.20 | -0.77 | 0.233 | (0.615)", "0.00 | 0.00 | 0.000 | (0.468)", "0.20 | 0.78 | 0.167 | 0.584", "0.40 | 1.55 | 0.474 | 0.639", "0.60 | 2.33 | 0.689 | 0.502", "0.80 | 3.11 | 0.804 | 0.191", "1.00 | 3.89 | 1.062 | 0.000", "1.27 | 4.94 | 2.205 | 0.618", "1.39 | 5.41 | 3.164 | 1.426", "1.51 | 5.87 | (4.425) | 2.634"]}, "host_crystal": {"primitive_cell_Å": ["3.0779 0.0000 0.0000", "-1.5390 2.6655 0.0000", "0.0000 0.0000 10.0772"], "supercell_matrix": [[0, 4, 0], [2, -1, -1], [-5, -2, 0]], "nearest_image_Å": 12.3, "means_over_directions_in_r²SCAN": {"optical_permittivity": 6.64, "static_permittivity": 10.0, "mean_longitudinal_optical_phonon_meV": 121}, "masses_of_one_band_and_valley_in_HSE06": {"electron": {"density_of_states": 0.35, "harmonic_mean": 0.34}, "hole": {"density_of_states": 1.6, "harmonic_mean": 0.68}}}, "notes_on_the_results": {"notes_with_values_in_HSE06_unless_they_name_another_method": ["In the search for starts As_Si–C_i(+1) had another spin within 0.1 eV, so its spin is undecided.", "At the other charge's structure As_Si–C_i(+1) has a lower electronic state than the one whose values are given: by 0.37 eV in r²SCAN (net spin 0 μB).", "This As_Si–C_i(0) lies 0.17 eV above the lowest that was found at that charge, which lies on the hexagonal site of Si. The level between the two charges' lowest states, which needs a change of site, is at 1.77 eV from the valence band's edge.", "In the search for starts this pair at +1 lay above its separated parts at every Fermi level, so there it isn't bound, and would last only while they can't move.", "In HSE06, DD-r²SCAN and HISS the level stops moving along the line before it reaches the conduction band. An excited state, which an extended curve may follow, or other motions could still take it there, so this doesn't show that electrons are captured slowly.", "In HSE06, DD-r²SCAN, HISS and r²SCAN the carrier changes its orbital on the defect between the minima. The curves keep to one orbital, so barriers beyond that change are less sure.", "In DD-r²SCAN a curve has a hump between the minima, so the straight line is a poor path, and its barriers, phonon energies and cross-sections may be far off."]}, "run_times": ["HSE06 relaxation and search for lower electronic states in our DFT code, 4 runs (161 atoms): 24 to 45 s each on one H100.", "HSE06 in our DFT code: both charges' relaxations, the points of both curves, and the searches for lower electronic states (161 atoms): 264 s on one H100.", "HSE06 relaxation of the perfect supercell, and band edges in the primitive cell, in our DFT code (160 atoms): 12 s on one H200.", "HSE06 electron–phonon couplings with the band edges in our DFT code (161 atoms): 68 s on one H100.", "DD-r²SCAN in our DFT code: both charges' relaxations, the points of both curves, and the searches for lower electronic states (161 atoms): 325 s on one H100.", "DD-r²SCAN relaxation of the perfect supercell, and band edges in the primitive cell, in our DFT code (160 atoms): 15 s on one H100.", "HISS in our DFT code: both charges' relaxations, the points of both curves, and the searches for lower electronic states (161 atoms): 345 s on one H100.", "HISS relaxation of the perfect supercell, and band edges in the primitive cell, in our DFT code (160 atoms): 33 s on one H200.", "r²SCAN in our DFT code: both charges' relaxations, the points of both curves, and the searches for lower electronic states (161 atoms): 1,410 s on 32 vCPUs (AMD EPYC 9755).", "r²SCAN relaxation of the perfect supercell, and band edges in the primitive cell, in our DFT code (160 atoms): 17 s on 32 vCPUs (AMD EPYC)."]}